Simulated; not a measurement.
{"formula": "Er2(C2O4)(HPO3)2·4H2O", "space_group": "P-1", "property": "Bader charges", "method": {"name": "r²SCAN, with Bader's analysis of the density", "program": "our DFT code", "known_error": "In our tests on ten compounds of lanthanides with 4f in the core, our DFT code's charge on the lanthanide was 0.03 to 0.08 e higher than VASP's, and no other element's differed by more."}, "notes": ["Sites are numbered by element in the order of the structure's list, and are given only where an element's atoms differ by 0.05 e or more.", "A Bader charge is not an oxidation state: in a salt it's usually smaller, and in an alloy it also counts how the atoms share the space.", "Our own script averages the atoms' charges, and gives any maximum of the density on a bond between two like atoms of a non-metal or metalloid to those atoms.", "The remaining notes are on the crystal's structure and ground state.", "Er is calculated as trivalent, with its 4f electrons held in the core, so their moment and levels are left out. Its PAW file is pslibrary's, regenerated with an added f projector that was set by agreement with VASP.", "The gap in r²SCAN is usually too narrow, but the 4f levels that are left out, above all Pr's and Tb's, can really lie inside a wide gap, and make the real one narrower still."], "values": {"mean_charges_e": {"Er": 2.33, "H": 0.39, "C": 1.76, "P": 3.67, "O": -1.39}, "charges_of_unlike_sites_e": {"H1": 0.65, "H2": 0.66, "H3": -0.58, "H4": 0.61, "H5": 0.62, "O1": -1.28, "O2": -1.28, "O3": -1.55, "O4": -1.54, "O5": -1.3, "O6": -1.23, "O7": -1.55}, "mean_basin_volumes_Å3": {"Er": 12.2, "H": 3.4, "C": 4.6, "P": 3.7, "O": 16.0}}, "structure": {"cell": {"a": 6.395, "b": 6.801, "c": 7.5, "alpha": 110.76, "beta": 94.67, "gamma": 91}, "sites": [["Er", "2i", 0.1228, 0.2211, 0.4338], ["H", "2i", 0.1655, 0.5162, 0.8169], ["H", "2i", 0.275, 0.3202, 0.8519], ["H", "2i", 0.391, 0.7094, 0.2957], ["H", "2i", 0.5465, 0.152, 0.9314], ["H", "2i", 0.5435, 0.7628, 0.8722], ["C", "2i", 0.0646, 0.9074, 0.0011], ["P", "2i", 0.3327, 0.747, 0.4794], ["O", "2i", 0.0597, 0.7553, 0.8448], ["O", "2i", 0.1642, 0.9227, 0.1559], ["O", "2i", 0.1796, 0.5671, 0.4702], ["O", "2i", 0.1987, 0.9428, 0.5371], ["O", "2i", 0.2002, 0.3688, 0.7567], ["O", "2i", 0.4229, 0.212, 0.9926], ["O", "2i", 0.4672, 0.2289, 0.3897]], "relaxed_in": "r²SCAN", "starting_structure": "a measured one from the Crystallography Open Database"}, "ground_state": {"method": "r²SCAN", "program": "our DFT code", "energy_above_hull_meV_per_atom": 114, "magnetic_order_without_4f_moments": "none"}, "run_times": {"this_property": ["Our DFT code, r²SCAN single point with Bader charges (30 atoms, 120 k-points): 22 s on 16 vCPUs (AMD EPYC)."]}}